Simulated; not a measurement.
{"formula": "Rb3K4AgCl8", "space_group": "C2/m", "property": "Bader charges", "method": {"name": "r²SCAN+rVV10, with Bader's analysis of the density", "program": "our DFT code", "known_error": "In our tests on over 100 crystals, our DFT code's and VASP's mean charges of an element differed by 0.01 e in the median, and by about 0.3 e at most, in perchlorates, where our DFT code's match a calculation with all the electrons."}, "notes": ["A Bader charge is not an oxidation state: in a salt it's usually smaller, and in an alloy it also counts how the atoms share the space.", "Our own script averages the atoms' charges, and gives any maximum of the density on a bond between two like atoms of a non-metal or metalloid to those atoms.", "The remaining notes are on the crystal's structure and ground state.", "r²SCAN+rVV10 puts Cu's and Ag's filled d levels too high, so such a compound's gap is typically 1 to 2 eV too narrow, and can close."], "values": {"mean_charges_e": {"Rb": 0.84, "K": 0.85, "Ag": 0.63, "Cl": -0.82}, "mean_basin_volumes_Å3": {"Rb": 27.4, "K": 21.5, "Ag": 23.6, "Cl": 37.1}}, "structure": {"cell": {"a": 15.325, "b": 8.85, "c": 8.817, "beta": 124.77}, "sites": [["Rb", "2a", 0, 0, 0], ["Rb", "4e", 0.25, 0.25, 0], ["K", "2c", 0, 0, 0.5], ["K", "2d", 0, 0.5, 0.5], ["K", "4f", 0.25, 0.25, 0.5], ["Ag", "2b", 0, 0.5, 0], ["Cl", "4i", 0.2483, 0, 0.7389], ["Cl", "4i", 0.255, 0, 0.265], ["Cl", "8j", 0.0045, 0.2753, 0.2379]], "relaxed_in": "r²SCAN+rVV10", "starting_structure": "a calculated one from the Alexandria database"}, "ground_state": {"method": "r²SCAN+rVV10", "program": "our DFT code", "energy_above_hull_meV_per_atom": 43, "magnetic_order": "none"}, "run_times": {"this_property": ["Our DFT code, r²SCAN+rVV10 single point with Bader charges (16 atoms, 72 k-points): 16 s on 16 vCPUs (Intel Xeon)."]}}